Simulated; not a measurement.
{"material": "amorphous Ta₀.₆Si₀.₄O₂.₃ on Si", "family": "amorphous insulators on silicon, germanium and other cubic channels", "design": {"channel": "Si", "host": "Ta", "guest": "Si", "share": 0.4, "nitrogen": 0}, "what": "one cell of amorphous Ta₀.₆Si₀.₄O₂.₃", "formula": "Ta18O69Si12", "method": "Quenched from the melt with the learned potential PET-MAD, which also gave the vibrations, and relaxed with its cell in r²SCAN (our DFT code). The gap with vibrations is from one snapshot, so its difference from the gap at rest is noisy. A gap is at Γ. It passes over one filled level for every 20 anions, and up to as many empty ones that are spread over fewer than ten atoms. The optical permittivity is from r²SCAN in VASP.", "check_against_measurements": {"summary": "This method failed its check, against internal photoemission from one group on 12 channels and photoemission from seven groups on silicon. Between channels, a change in the insulator's conduction edge over the channel's valence edge was 0.68 eV off (root mean square), where 0.5 was allowed and predicting no change gives 0.70. A change of insulator was 0.69 eV off for electrons, against 0.64, and 0.87 for holes, against 0.92. Without silica, both were about twice as far off as predicting no change. Against internal photoemission, the conduction edges of insulators other than silica lay 0.5 eV too low on silicon, on average, and 0.5 eV too high on germanium. Barriers for holes were 0.7 eV too high on average, and Al₂O₃'s and HfO₂'s on silicon 0.9 to 2.3 eV too high. Nine of the alloy channels weren't compared, SiGe among them. The channel's gap, which the barrier for electrons subtracts, is unchecked, as are the density, the permittivity and the bonds.", "properties": {}}, "caveats": ["By our own rule, a cell is partly crystallised if its cations' strongest Bragg peak is over half a perfect crystal's. Glassy ones have 0.15 to 0.4 of it, and some lie between.", "The hybrid's gaps of these glasses can miss those of real films by about 2 eV either way. Silica's is 9.9 eV against a measured 8.9 (Afanas'ev and Stesmans, 2000)."], "quench_ps": 13.8, "partly_crystallised": false, "density_g_cm3": 5.161, "optical_permittivity_zz": 3.125, "gap_ev": {"r2scan": 4.243, "hse06": 5.321, "dielectric_dependent_pbe0": 6.757, "dielectric_dependent_pbe0_with_vibrations": 6.324}, "cations": {"Si": {"anions_around": 4.0, "median_bond_angstrom": 1.622}, "Ta": {"anions_around": 5.222, "median_bond_angstrom": 1.924}}, "largest_force_left_ev_angstrom": 0.035, "structure_from_learned_potential": {"lattice_angstrom": [[11.413, 0.0, 0.0], [0.0, 11.413, 0.0], [0.0, 0.0, 11.413]], "sites_fractional": [["Si", 0.1698, 0.584, 0.5181], ["O", 0.0592, 0.0772, 0.8445], ["O", 0.1568, 0.9433, 0.5343], ["O", 0.6693, 0.7092, 0.5614], ["Si", 0.3772, 0.1883, 0.462], ["Ta", 0.9154, 0.756, 0.7919], ["Ta", 0.5251, 0.7866, 0.5406], ["Ta", 0.8964, 0.0749, 0.8734], ["O", 0.9001, 0.5852, 0.1003], ["O", 0.1766, 0.5104, 0.91], ["O", 0.214, 0.7419, 0.7906], ["Ta", 0.915, 0.4442, 0.4632], ["O", 0.2507, 0.5502, 0.6315], ["O", 0.4776, 0.266, 0.1065], ["O", 0.0541, 0.5085, 0.5267], ["Ta", 0.9225, 0.8403, 0.2951], ["Ta", 0.4003, 0.4887, 0.4256], ["O", 0.4549, 0.1573, 0.3491], ["Si", 0.8152, 0.3592, 0.9139], ["O", 0.1083, 0.3316, 0.7514], ["O", 0.0514, 0.8506, 0.2012], ["O", 0.4725, 0.6021, 0.5062], ["O", 0.9032, 0.1614, 0.725], ["O", 0.3383, 0.2039, 0.8054], ["O", 0.8725, 0.2556, 0.19], ["Si", 0.5193, 0.5743, 0.1684], ["O", 0.3913, 0.3314, 0.4817], ["O", 0.2474, 0.5411, 0.4051], ["Ta", 0.2615, 0.593, 0.7941], ["Si", 0.0683, 0.8335, 0.5384], ["Si", 0.6302, 0.3755, 0.7257], ["O", 0.6074, 0.2037, 0.9253], ["O", 0.4926, 0.5019, 0.0507], ["O", 0.1578, 0.9548, 0.0343], ["Si", 0.1539, 0.0849, 0.5387], ["Si", 0.3706, 0.0935, 0.7197], ["O", 0.8451, 0.2239, 0.94], ["Ta", 0.194, 0.8075, 0.1027], ["O", 0.4722, 0.7072, 0.1812], ["O", 0.0059, 0.7985, 0.6625], ["Ta", 0.156, 0.1103, 0.0937], ["O", 0.2884, 0.8231, 0.2356], ["O", 0.6313, 0.4994, 0.6544], ["O", 0.0207, 0.1302, 0.5276], ["O", 0.6528, 0.1248, 0.1834], ["O", 0.7125, 0.3964, 0.0095], ["Ta", 0.3877, 0.82, 0.8374], ["O", 0.425, 0.1205, 0.5814], ["O", 0.9597, 0.0744, 0.0457], ["O", 0.1462, 0.7216, 0.502], ["O", 0.4091, 0.6377, 0.8374], ["O", 0.8076, 0.4829, 0.3428], ["Ta", 0.0395, 0.5279, 0.0125], ["O", 0.4877, 0.9447, 0.2274], ["O", 0.4264, 0.7858, 0.6636], ["Ta", 0.5982, 0.0378, 0.9137], ["Si", 0.7269, 0.6026, 0.6359], ["O", 0.1319, 0.6567, 0.0864], ["O", 0.3202, 0.803, 0.991], ["O", 0.8907, 0.899, 0.8598], ["O", 0.451, 0.8023, 0.3952], ["O", 0.7796, 0.7784, 0.2298], ["O", 0.8369, 0.552, 0.5677], ["O", 0.8586, 0.9999, 0.2562], ["O", 0.0523, 0.4037, 0.124], ["O", 0.1752, 0.2266, 0.9834], ["Ta", 0.1676, 0.2056, 0.8133], ["O", 0.3304, 0.9653, 0.7768], ["Si", 0.8978, 0.1739, 0.586], ["Si", 0.4304, 0.8211, 0.2556], ["O", 0.9602, 0.8703, 0.4545], ["Ta", 0.8141, 0.6116, 0.2324], ["O", 0.6569, 0.5774, 0.19], ["Ta", 0.4805, 0.1113, 0.1855], ["O", 0.2158, 0.1159, 0.6636], ["O", 0.7588, 0.3739, 0.7856], ["O", 0.5374, 0.8732, 0.8742], ["Ta", 0.5542, 0.3532, 0.9872], ["O", 0.8747, 0.3075, 0.5421], ["O", 0.7493, 0.0234, 0.9948], ["Ta", 0.8158, 0.1051, 0.1414], ["O", 0.4601, 0.4954, 0.2759], ["O", 0.7237, 0.0404, 0.7696], ["O", 0.0848, 0.1903, 0.2205], ["O", 0.0092, 0.367, 0.3458], ["O", 0.2412, 0.1468, 0.4445], ["O", 0.6191, 0.2572, 0.6459], ["O", 0.3026, 0.1041, 0.1612], ["Si", 0.0036, 0.3073, 0.2193], ["O", 0.7781, 0.6711, 0.7532], ["O", 0.5133, 0.0744, 0.7611], ["Ta", 0.6386, 0.0864, 0.6358], ["O", 0.5887, 0.9419, 0.5605], ["O", 0.527, 0.3912, 0.8248], ["O", 0.9415, 0.6734, 0.3289], ["O", 0.7802, 0.1013, 0.546], ["O", 0.9923, 0.6646, 0.8939], ["O", 0.4847, 0.0407, 0.0266], ["O", 0.9304, 0.4384, 0.9217]]}, "structure_after_r2scan": {"lattice_angstrom": [[12.056, -0.469, 0.198], [-0.469, 11.001, 0.02], [0.198, 0.02, 11.418]], "sites_fractional": [["Si", 0.1781, 0.5971, 0.4927], ["O", 0.0669, 0.1462, 0.879], ["O", 0.1354, 0.9582, 0.5697], ["O", 0.6735, 0.7154, 0.5525], ["Si", 0.3694, 0.1795, 0.4706], ["Ta", 0.914, 0.7641, 0.7895], ["Ta", 0.5314, 0.7795, 0.5407], ["Ta", 0.9153, 0.0998, 0.8656], ["O", 0.8786, 0.5703, 0.1042], ["O", 0.1325, 0.549, 0.89], ["O", 0.2268, 0.7333, 0.7553], ["Ta", 0.9177, 0.4688, 0.4393], ["O", 0.2576, 0.5511, 0.5961], ["O", 0.5106, 0.267, 0.1239], ["O", 0.059, 0.5245, 0.5024], ["Ta", 0.9239, 0.8203, 0.3115], ["Ta", 0.3842, 0.4884, 0.4391], ["O", 0.4578, 0.1577, 0.3661], ["Si", 0.8085, 0.3685, 0.8978], ["O", 0.2225, 0.3863, 0.775], ["O", 0.0505, 0.8426, 0.2199], ["O", 0.4812, 0.5941, 0.5101], ["O", 0.9305, 0.1739, 0.7098], ["O", 0.3551, 0.1847, 0.7927], ["O", 0.8774, 0.2276, 0.1801], ["Si", 0.5068, 0.5586, 0.179], ["O", 0.3778, 0.3267, 0.4986], ["O", 0.2559, 0.5584, 0.3817], ["Ta", 0.2468, 0.5702, 0.7725], ["Si", 0.0725, 0.8276, 0.5475], ["Si", 0.633, 0.3712, 0.7173], ["O", 0.6047, 0.1998, 0.9273], ["O", 0.4894, 0.4945, 0.0536], ["O", 0.1633, 0.9747, 0.064], ["Si", 0.1394, 0.1027, 0.5425], ["Si", 0.3984, 0.0707, 0.7219], ["O", 0.8428, 0.2341, 0.9295], ["Ta", 0.1873, 0.8101, 0.1181], ["O", 0.4644, 0.6942, 0.1943], ["O", 0.0181, 0.7608, 0.666], ["Ta", 0.2027, 0.1346, 0.1101], ["O", 0.2875, 0.8071, 0.239], ["O", 0.6416, 0.4971, 0.6427], ["O", 0.0195, 0.1394, 0.5001], ["O", 0.6577, 0.1137, 0.2125], ["O", 0.7136, 0.4085, 0.9954], ["Ta", 0.3699, 0.8007, 0.8382], ["O", 0.399, 0.0979, 0.5828], ["O", 0.909, 0.0402, 0.026], ["O", 0.161, 0.7413, 0.4894], ["O", 0.3779, 0.6166, 0.8433], ["O", 0.7856, 0.4566, 0.3438], ["Ta", 0.014, 0.5465, 0.0037], ["O", 0.481, 0.9378, 0.2382], ["O", 0.4505, 0.7764, 0.6747], ["Ta", 0.5879, 0.0241, 0.9298], ["Si", 0.7336, 0.6109, 0.6217], ["O", 0.1127, 0.6578, 0.098], ["O", 0.2881, 0.8015, 0.9863], ["O", 0.9055, 0.9276, 0.8113], ["O", 0.4403, 0.7944, 0.4083], ["O", 0.7788, 0.7568, 0.259], ["O", 0.84, 0.568, 0.5514], ["O", 0.86, 0.9752, 0.2636], ["O", 0.0312, 0.3986, 0.0864], ["O", 0.2456, 0.2355, 0.9846], ["Ta", 0.2079, 0.228, 0.8154], ["O", 0.3265, 0.9509, 0.771], ["Si", 0.9123, 0.1878, 0.5718], ["Si", 0.4206, 0.8077, 0.2685], ["O", 0.967, 0.8507, 0.4666], ["Ta", 0.7898, 0.5869, 0.2354], ["O", 0.6387, 0.5646, 0.1985], ["Ta", 0.499, 0.1115, 0.2063], ["O", 0.17, 0.1684, 0.6642], ["O", 0.7553, 0.3665, 0.7709], ["O", 0.5097, 0.8629, 0.8906], ["Ta", 0.5628, 0.354, 0.9856], ["O", 0.8959, 0.3258, 0.5318], ["O", 0.7026, 0.9916, 0.0266], ["Ta", 0.8036, 0.0714, 0.15], ["O", 0.447, 0.4766, 0.2888], ["O", 0.7284, 0.05, 0.7837], ["O", 0.0921, 0.2084, 0.1992], ["O", 0.9938, 0.3851, 0.3136], ["O", 0.2383, 0.1404, 0.4456], ["O", 0.6185, 0.2483, 0.6371], ["O", 0.3237, 0.1222, 0.1943], ["Si", 0.9967, 0.3061, 0.1961], ["O", 0.7808, 0.677, 0.7429], ["O", 0.5254, 0.0562, 0.7565], ["Ta", 0.6626, 0.0826, 0.6441], ["O", 0.5999, 0.9452, 0.5583], ["O", 0.5386, 0.3866, 0.8208], ["O", 0.9292, 0.6414, 0.3334], ["O", 0.7955, 0.1074, 0.5484], ["O", 0.969, 0.7054, 0.9212], ["O", 0.4802, 0.0436, 0.0442], ["O", 0.9148, 0.4646, 0.8936]]}, "run_times": ["r²SCAN and HSE06 on the channel's crystal in our DFT code (8 atoms): 26 s on 16 vCPUs (Intel Xeon).", "melt, quench and vibrations of the glass with PET-MAD, 6 runs (99 atoms): 1,942 to 2,043 s each on 4 vCPUs (AMD EPYC).", "r²SCAN relaxation of the glass in our DFT code, 6 runs (99 atoms): 217 to 488 s each on 16 vCPUs (AMD EPYC, Intel Xeon).", "levels of the glass in our DFT code, once with HSE06 and twice with dielectric-dependent PBE0, 6 runs (99 atoms): 219 to 528 s each on 16 vCPUs (AMD EPYC, Intel Xeon).", "melt and quench of the insulator on the channel with PET-MAD, 10 runs (213 atoms): 507 to 1,088 s each on 16 vCPUs (AMD EPYC, Intel Xeon).", "r²SCAN relaxation of the stack in our DFT code, 10 runs (213 atoms): 96 to 219 s each on 16 vCPUs (AMD EPYC, Intel Xeon)."]}